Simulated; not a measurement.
{"formula": "Ca3Ni6SiB2", "space_group": "R-3m", "property": "plasma frequency and Fermi velocity", "method": {"name": "r²SCAN", "program": "The DFT code and BoltzTraP2 26.3.1", "known_error": "In our tests on 28 metals, its plasma frequencies missed the measured ones by 13% in the median and were mostly too high, most of all in the magnets Fe and FeSn, at 1.7 and 2.6 times the measured."}, "notes": ["BoltzTraP2 interpolated the bands from 1169 irreducible k-points. The sums over the Fermi surface are at 300 K, without spin–orbit coupling. The plasma frequency is Drude's, unscreened. All electrons are taken to have one mean free path λ, which isn't calculated. Correlations that make electrons heavier are left out."], "structure": {"cell": {"a": 5.191, "c": 20.586}, "sites": [["Ca", "3a", 0, 0, 0], ["Ca", "6c", 0, 0, 0.1447], ["Ni", "18h", 0.1625, 0.8375, 0.3988], ["Si", "3b", 0, 0, 0.5], ["B", "6c", 0, 0, 0.3293]], "relaxed_in": "r²SCAN", "starting_structure": "a calculated one, made by putting other elements into a structure from the Materials Project or the Crystallography Open Database and relaxing it with the learned potential PET-OMat"}, "values": {"plasma_frequency_eV": 2.96, "rms_fermi_velocity_1e5_m_per_s": 3.46, "resistivity_times_mean_free_path_1e-16_ohm_m2": 21.4, "lowest_plasma_frequency_eV": 2.28, "highest_plasma_frequency_eV": 4.0, "resistivity_times_mean_free_path_along_best_axis_1e-16_ohm_m2": 12.8, "resistivity_times_mean_free_path_along_worst_axis_1e-16_ohm_m2": 32.0}, "ground_state": {"method": "r²SCAN", "program": "dft", "energy_above_hull_meV_per_atom": 2, "magnetic_order": "none"}, "notes_on_the_results": {"notes": ["The plasma frequency is 2.28 eV in the ab plane and 4.00 along c, with a root mean square of 2.96. On their own k-mesh, these sums have 0.37 states per eV and atom at the Fermi level.", "The resistivity times λ is 32.0 × 10⁻¹⁶ Ω m² in the ab plane and 12.8 along c, with a harmonic mean of 21.4."]}, "run_times": {"this_property": ["r²SCAN single point with band energies (12 atoms, 320 k-points, bands at 58 k-points): 18 s on 4 vCPUs (AMD EPYC).", "r²SCAN single point with band energies, 7 runs (12 atoms, 320 k-points): from 14 s (bands at 165 k-points) to 21 s (bands at 396 k-points) on 16 vCPUs (AMD EPYC), summing to 2.1 min.", "BoltzTraP2, band interpolation and Boltzmann transport, 4 runs (12 atoms, 6 bands): from 3 s (58 irreducible k-points) to 10 s (1,169 irreducible k-points) on 4 vCPUs (AMD EPYC), summing to 20 s.", "Together these used 36 vCPU-minutes."]}}